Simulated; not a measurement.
{"formula": "Ca5Ag4Sn", "space_group": "P4/mmm", "property": "plasma frequency and Fermi velocity", "method": {"name": "r²SCAN", "program": "The DFT code and BoltzTraP2 26.3.1", "known_error": "In our tests on 28 metals, its plasma frequencies missed the measured ones by 13% in the median and were mostly too high, most of all in the magnets Fe and FeSn, at 1.7 and 2.6 times the measured."}, "notes": ["BoltzTraP2 interpolated the bands from 3731 irreducible k-points. The sums over the Fermi surface are at 300 K, without spin–orbit coupling. The plasma frequency is Drude's, unscreened. All electrons are taken to have one mean free path λ, which isn't calculated. Correlations that make electrons heavier are left out."], "values": {"plasma_frequency_eV": 5.32, "rms_fermi_velocity_1e5_m_per_s": 6.64, "resistivity_times_mean_free_path_1e-16_ohm_m2": 12.8, "lowest_plasma_frequency_eV": 3.63, "highest_plasma_frequency_eV": 5.99, "resistivity_times_mean_free_path_along_best_axis_1e-16_ohm_m2": 10.1, "resistivity_times_mean_free_path_along_worst_axis_1e-16_ohm_m2": 28.1}, "structure": {"cell": {"a": 3.696, "c": 18.769}, "sites": [["Ca", "1a", 0, 0, 0], ["Ca", "2g", 0, 0, 0.195], ["Ca", "2g", 0, 0, 0.3916], ["Ag", "2h", 0.5, 0.5, 0.0966], ["Ag", "2h", 0.5, 0.5, 0.2916], ["Sn", "1d", 0.5, 0.5, 0.5]], "relaxed_in": "r²SCAN", "starting_structure": "a calculated one from the Alexandria database"}, "ground_state": {"method": "r²SCAN", "program": "dft", "energy_above_hull_meV_per_atom": 65, "magnetic_order": "none"}, "notes_on_the_results": {"notes": ["The plasma frequency is 5.99 eV in the ab plane and 3.63 along c, with a root mean square of 5.32. On their own k-mesh, these sums have 0.63 states per eV and atom at the Fermi level.", "The resistivity times λ is 10.1 × 10⁻¹⁶ Ω m² in the ab plane and 28.1 along c, with a harmonic mean of 12.8."]}, "run_times": {"this_property": ["r²SCAN single point with band energies (10 atoms, 256 k-points, bands at 45 k-points): 28 s on 4 vCPUs (AMD EPYC).", "r²SCAN single point with band energies, 14 runs (10 atoms, 256 k-points): from 13 s (bands at 102 k-points) to 30 s (bands at 933 k-points) on 16 vCPUs, summing to 5.1 min.", "BoltzTraP2, band interpolation and Boltzmann transport, 5 runs (10 atoms, 9 bands): from 13 s (45 irreducible k-points) to 34 s (1,368 irreducible k-points) on 4 vCPUs (AMD EPYC), summing to 92 s.", "BoltzTraP2, band interpolation and Boltzmann transport (10 atoms, 9 bands, 3,731 irreducible k-points): 86 s on 32 vCPUs (AMD EPYC).", "Together these used 2.3 vCPU-hours."]}}